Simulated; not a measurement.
{"formula": "Ca2HfWO6", "space_group": "P2_1/c", "property": "altermagnetism and spin splitting", "method": {"name": "r²SCAN+U (U = 3 eV on W)", "program": "dft", "known_error": "Its classing of a given order agreed with a second analysis for all 137 antiferromagnets in our tests, so it is as sure as the calculated order and structure."}, "notes": ["These values belong to the calculated collinear order, which may well not be the real one, and another order would have others.", "The values leave out spin–orbit coupling.", "The remaining notes are on the crystal's structure and ground state.", "The gap in r²SCAN+U may be too narrow, but a U on Mo or W can also open a gap in a crystal that is really a metal.", "The magnetic orders were compared without spin–orbit coupling, which is strong on W, and can change which is lowest.", "r²SCAN+U can choose the wrong magnetic order, or give one to a crystal that really has none."], "caution": "The crystal's structure or ground state is in some doubt; see the notes after the results.", "structure": {"cell": {"a": 5.537, "b": 5.702, "c": 9.626, "beta": 125.27}, "sites": [["Ca", "4e", 0.2655, 0.052, 0.7494], ["Hf", "2a", 0, 0, 0], ["W", "2d", 0.5, 0, 0.5], ["O", "4e", 0.1525, 0.034, 0.2538], ["O", "4e", 0.2538, 0.7062, 0.056], ["O", "4e", 0.3555, 0.2084, 0.0524]], "relaxed_in": "r²SCAN+U (U = 3 eV on W)", "starting_structure": "a guess, made by putting other elements into a known structure and scaling its cell"}, "values": {"is_altermagnet": false, "largest_spin_moment_within_a_sphere_μB": 0.92, "best_other_order_less_best_altermagnet_meV_per_magnetic_atom": -7.1}, "ground_state": {"method": "r²SCAN+U", "program": "dft", "energy_above_hull_meV_per_atom": 60, "magnetic_order": "antiferromagnetic"}, "notes_on_the_results": {"notes": ["In the calculated order, spins are parallel out to 5.54 Å, and opposed in half of the W–W pairs at 5.59 Å and in all at 5.70 Å. The real crystal's pattern can be another.", "It isn't an altermagnet, since a translation takes one spin's atoms to the other's, which makes the two spins' bands the same at every k-point. Of the orders that were searched, the best altermagnet lies 7.1 meV per W higher. That compares the best order of each sort on the structure and k-points of the search's rougher runs, and so leaves out what each gains by relaxing.", "The remaining notes are on the crystal's structure and ground state.", "The lowest calculated mixture of competing phases rests on the fitted energy of W, with which that metal's compounds are usually off by 0.1 eV for each of its atoms, and seldom by over 0.3. Alloys and other metal-rich compounds of W are left out in r²SCAN+U, and one of them might lower the mixture."]}}